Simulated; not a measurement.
{"formula": "Zn11GaSn", "space_group": "C2/m", "property": "plasma frequency and Fermi velocity", "method": {"name": "r²SCAN", "program": "The DFT code and BoltzTraP2 26.3.1", "known_error": "In our tests on 28 metals, its plasma frequencies missed the measured ones by 13% in the median and were mostly too high, most of all in the magnets Fe and FeSn, at 1.7 and 2.6 times the measured."}, "notes": ["BoltzTraP2 interpolated the bands from 6280 irreducible k-points. The sums over the Fermi surface are at 300 K, without spin–orbit coupling. The plasma frequency is Drude's, unscreened. All electrons are taken to have one mean free path λ, which isn't calculated. Correlations that make electrons heavier are left out.", "The remaining notes are on the crystal's structure and ground state.", "r²SCAN puts grey tin, the reference for Sn, about 0.1 eV per atom too far below white tin, the metal (against the real difference in Mehl et al., arXiv:2010.07168). So a metal's formation energy can be about 0.1 eV too high for each Sn atom, as our fit to measured intermetallics also finds, with a wide scatter. That changes its energy above the hull only where elemental Sn is a competing phase."], "structure": {"cell": {"a": 5.208, "b": 12.586, "c": 6.825, "beta": 112.8}, "sites": [["Zn", "2a", 0, 0, 0], ["Zn", "4f", 0.25, 0.25, 0.5], ["Zn", "8j", 0.1096, 0.1132, 0.7225], ["Zn", "8j", 0.1909, 0.3216, 0.8538], ["Ga", "2b", 0, 0.5, 0], ["Sn", "2d", 0, 0.5, 0.5]], "relaxed_in": "r²SCAN", "starting_structure": "a calculated one from the Alexandria database"}, "values": {"plasma_frequency_eV": 6.83, "rms_fermi_velocity_1e5_m_per_s": 9.88, "resistivity_times_mean_free_path_1e-16_ohm_m2": 11.3, "lowest_plasma_frequency_eV": 6.3, "highest_plasma_frequency_eV": 7.49, "resistivity_times_mean_free_path_along_best_axis_1e-16_ohm_m2": 10.1, "resistivity_times_mean_free_path_along_worst_axis_1e-16_ohm_m2": 12.7}, "ground_state": {"method": "r²SCAN", "program": "dft", "energy_above_hull_meV_per_atom": 101, "magnetic_order": "none"}, "notes_on_the_results": {"notes": ["The plasma frequency is 7.49 eV at 6° from a, 6.64 along b and 6.30 at 6° from the normal to the ab plane, with a root mean square of 6.83. On their own k-mesh, these sums have 0.29 states per eV and atom at the Fermi level.", "The resistivity times λ is 10.1 × 10⁻¹⁶ Ω m² at 6° from a, 11.5 along b and 12.7 at 6° from the normal to the ab plane, with a harmonic mean of 11.3."]}, "run_times": {"this_property": ["r²SCAN single point with band energies, 13 runs (13 atoms, 240 k-points): from 14 s (bands at 125 k-points) to 79 s (bands at 1,570 k-points) on 16 vCPUs, summing to 7.0 min.", "BoltzTraP2, band interpolation and Boltzmann transport, 4 runs (13 atoms): from 10 s (6 bands, 826 irreducible k-points) to 31 s (6 bands, 2,215 irreducible k-points) on 4 vCPUs (AMD EPYC), summing to 64 s.", "BoltzTraP2, band interpolation and Boltzmann transport (13 atoms, 7 bands, 6,280 irreducible k-points): 2.0 min on 32 vCPUs (Intel Xeon).", "Together these used 3.0 vCPU-hours."]}}